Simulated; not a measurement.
{"formula": "C6H5Ag2ClO5S", "space_group": "P2_1/c", "property": "band gap", "method": {"name": "HSE06, without phonons or spin–orbit coupling, but for the values that name the coupling", "program": "dft", "known_error": "In our tests on 80 compounds of Cu or Ag, HSE06 missed the measured gap by 0.35 eV on average, and was usually too narrow."}, "notes": ["Coordinates of k are in the reciprocal axes of the conventional cell."], "structure": {"cell": {"a": 9.465, "b": 10.874, "c": 9.112, "beta": 100.55}, "sites": [["Ag", "4e", 0.0619, 0.1379, 0.4504], ["Ag", "4e", 0.2568, 0.6166, 0.881], ["H", "4e", -0.0051, 0.1974, 0.1461], ["H", "4e", 0.1358, 0.6608, 0.6115], ["H", "4e", 0.3749, 0.0401, 0.0283], ["H", "4e", 0.4637, 0.7174, 0.3677], ["H", "4e", 0.4528, 0.1553, 0.6107], ["C", "4e", 0.0218, 0.6402, 0.5831], ["C", "4e", 0.0435, 0.0812, 0.8083], ["C", "4e", 0.0524, 0.1632, 0.0614], ["C", "4e", 0.189, 0.0466, 0.8538], ["C", "4e", 0.1961, 0.1272, 0.1001], ["C", "4e", 0.2642, 0.0691, 0.9976], ["O", "4e", 0.0303, 0.5591, 0.8264], ["O", "4e", 0.1983, 0.6361, 0.1702], ["O", "4e", 0.291, 0.0615, 0.6075], ["O", "4e", 0.4238, 0.559, 0.3127], ["O", "4e", 0.4679, 0.7023, 0.9167], ["S", "4e", 0.2826, 0.5275, 0.2287], ["Cl", "4e", 0.2888, 0.1534, 0.2808]], "relaxed_in": "r²SCAN+rVV10", "starting_structure": "a measured one from the Crystallography Open Database"}, "values": {"band_gap_eV": 3.6, "gap_type": "direct", "valence_top_at": "zone-boundary point k = (0.5, 0, 0)", "conduction_bottom_at": "zone-boundary point k = (0.5, 0, 0)", "least_direct_gap_eV": 3.6, "band_gap_with_spin_orbit_eV": 3.59}, "ground_state": {"method": "r²SCAN+rVV10", "program": "dft", "energy_above_hull_meV_per_atom": 281, "band_gap_eV": 2.81, "magnetic_order": "none"}, "notes_on_the_results": {"notes": ["The valence bands are as high at Γ, to within 0.01 eV.", "The gap with spin–orbit coupling is HSE06's, less the 0.01 eV that the coupling takes from the gap in r²SCAN on this structure.", "The remaining notes are on the crystal's structure and ground state.", "Its volume ends 7% smaller than in the measured structure from which it began. The calculation leaves out thermal and zero-point expansion."]}, "run_times": {"this_property": ["HSE06 single point with band energies (80 atoms, 8 k-points, bands at 4 k-points): 80 s on 32 vCPUs (Intel Xeon).", "r²SCAN single point, 2 runs (80 atoms): 15 s (12 k-points) and 39 s (48 k-points) on 16 vCPUs (Intel Xeon).", "r²SCAN single point with band energies, 2 runs (80 atoms, 12 k-points): 12 s (bands at 11 k-points) and 54 s (bands at 55 k-points) on 16 vCPUs.", "r²SCAN+SOC single point with band energies (80 atoms, 12 k-points, with a search for the band edges over many further k-points): 47 s on 16 vCPUs (AMD EPYC).", "Together these used 87 vCPU-minutes.", "Of these, the runs added for a study of the band edges with spin–orbit coupling (methods run: r²SCAN, r²SCAN+SOC) used 45 vCPU-minutes.", "A calculation may also rest on runs that weren't added for it."]}}